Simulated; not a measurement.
{"film": "organosilicate glass (SiCOH) with one methyl group to three Si", "guest": "Al", "charge": "0", "method": "Plane-wave PAW DFT in our DFT code, at Γ, in fixed periodic cells with one added atom of the guest. Many starts were proposed by a learned potential, and r²SCAN found every structure here, with a cutoff of 330 eV, coarse grids and a held total spin. Energies are single points at those structures, with a free spin and the program's search for lower electronic states, in r²SCAN, r²SCAN+rVV10 and PBEsol at 570 eV, and in HSE06 and DD-PBE0 at 510 eV. (The cutoffs are smooth, and the program's warnings quote their upper ends, 10% higher.) Another method may prefer another site, spin or path than r²SCAN's. DD-PBE0 is PBE0 with 1/ε∞ of exact exchange, here 0.48. A full shell with a wide gap was tested for a magnetic state only in r²SCAN. There is no spin–orbit coupling, and no thermal or zero-point term. A cell's highest filled and lowest empty Kohn–Sham levels are given where they lie at the guest, shifted for its images, which can put them outside the gap.", "cells": "The film is modelled by 5 periodic cells, with no surface, which were chosen from 12 for a low energy and a wide gap. Each was built from chosen groups, with no dangling bond, by Wooten, Winer and Weaire's bond switching on our own rough springs, at a chosen 1.72 g/cm³, so its chemistry is assumed, and a deposited film has more defects. The learned potential PET-MAD-S 1.6 then relaxed each, with or without a brief anneal, and kept whichever of 60 or more local disturbances lowered it, and r²SCAN+rVV10 relaxed it to zero stress. This record uses 3 of them.", "check_against_measurements": "This film and charge haven't been checked. In the method's main check, which it missed, singly charged ions' barriers in SiO₂ and As₂Se₃ were about a quarter too low. Six looser comparisons were from 56% too low to 31% too high, and four disputed or doubtful measurements were missed by factors of 2 to 9.", "known_errors": "Cells' barriers scatter by a median 21% of their mean. A missed chain leaves a barrier too high, and a missed site too low. Searched twice as hard from another seed, 11 barriers under 2.8 eV moved by a mean of 7% (37% at worst). Higher ones are usually too high: 11 moved by a mean of 12% (39% at worst), mostly downwards. The RPA, at r²SCAN's structures, differed from 113 full shells' barriers by a mean of 4%, and VASP's r²SCAN from 14 barriers by 1%. In cells four times as large, 9 barriers at charge +1 moved by a mean of 1.4%, and 3 other saddles weren't found again. Real films have rarer and deeper traps, and other defects, than a few small cells do.", "film_alone": {"atoms_in_a_cell": {"Si": 30, "C": 10, "O": 55, "H": 30}, "density_g_per_cm3": 1.79, "r²SCAN_permittivity_at_Γ_as_a_median_of_three_cells": {"static": 3.27, "optical": 2.07}, "gap_at_Γ_eV": {"r²SCAN": 6.36, "r²SCAN+rVV10": 6.22, "PBEsol": 5.68, "HSE06": 7.25, "DD-PBE0": 10.12}}, "definitions": "A cell's barrier is the highest top on the lowest chain of hops found that takes the guest from its lowest site to a site at least 10 Å away, and counts from the lowest site. The search, in r²SCAN, pulled the guest from the low sites in many directions, ran elastic bands between some of them, converged the saddles that mattered, and relaxed to both sides of each. The other methods were run only at the first site and r²SCAN's one or two highest tops, so they can miss their own highest. It's that atom's own barrier, with no field and no other defect. The charge is the whole cell's, and the barrier has no correction for its images. The film's strain energy is that of its atoms as they stand, with the guest taken away, over the untouched film. Its lasting change compares the last site with the first, each emptied and relaxed. Two of the film's atoms count as bonded up to 0.33 Å over their covalent radii's sum, unless both are Si, Ge, B or P and they share two or more N, O or C neighbours. A bond is listed as broken or made only if their distance also changes by over 0.5 Å, and a metal's contacts with metals, Si or Ge aren't listed.", "this_charge's_mean_energy_over_the_stablest_at_mid-gap_eV": {"r²SCAN": 1.33, "HSE06": 1.6}, "mean_barrier_eV": {"r²SCAN": 2.26, "r²SCAN+rVV10": 2.2, "PBEsol": 1.91, "HSE06": 2.29, "DD-PBE0": 2.44}, "methods_spread_percent_of_r²SCAN's": 23, "methods_agree_on_the_cells'_order": true, "rates": {"about": "log₁₀ of the rate a second of such a move, from each method's mean barrier, with an assumed prefactor of 10¹³ a second, no field, and the film and the charge unchanged. An error of 0.2 eV is 1.5 powers of ten at 400 °C.", "100 °C": {"r²SCAN": -17.5, "r²SCAN+rVV10": -16.7, "PBEsol": -12.8, "HSE06": -17.9, "DD-PBE0": -20.0, "r²SCAN's_slowest_and_fastest_cells": [-24.7, -13.1]}, "400 °C": {"r²SCAN": -3.9, "r²SCAN+rVV10": -3.5, "PBEsol": -1.3, "HSE06": -4.1, "DD-PBE0": -5.3, "r²SCAN's_slowest_and_fastest_cells": [-7.9, -1.5]}}, "by_cell": {"cell 1": {"search": "12 paths that a learned potential proposed, 806 pulls (131 of them drawing together atoms of the film that had lost a bond) and 41 bands met 415 sites and 92 converged saddles, in 49,431 force calls, of which the last 8,295 gained little or nothing.", "barrier_eV": {"r²SCAN": 2.79, "r²SCAN+rVV10": 2.73, "PBEsol": 2.38, "HSE06": 2.85, "DD-PBE0": 3.13}, "r²SCAN": {"lowest_site": {"film's_bonds_changed": {"broken": {"Si–O": 1, "C–H": 1}, "made": {"Si–H": 1}}, "neighbours_Å": "O 1.72, C 1.98, O 2.12", "guest's_Bader_charge_e": 1.74, "cell's_moment_μB": 1.0, "guest's_Hirshfeld_moment_μB": 0.63, "highest_filled_level": {"over_the_film's_valence_edge_eV": 3.73, "share_on_the_guest": 0.57}, "lowest_empty_level": {"over_the_film's_valence_edge_eV": 5.85, "share_on_the_guest": 0.39}, "film's_strain_energy_eV": 6.93, "atoms_within_3.6_Å_of_the_guest_xyz": "O 0.20 1.32 1.09; C -0.69 -1.69 0.76; O -1.86 0.69 -0.77; H -1.40 -1.40 1.54; H -1.29 -2.18 -0.01; O -1.27 -0.99 -2.62; Si -1.83 0.51 -2.45; Si -2.78 1.49 0.35; O -2.54 0.76 1.75; Si 0.43 1.95 2.54; Si 0.47 -2.91 1.41; H 0.27 1.71 -2.89"}, "highest_top": {"distance_from_the_lowest_site_Å": 4.0, "film's_bonds_changed_since_then": {"broken": {"Si–O": 1}, "made": {"Si–C": 1, "Si–O": 1}}, "neighbours_Å": "O 1.73, O 1.86, C 2.09", "guest's_Bader_charge_e": 1.79, "cell's_moment_μB": 1.0, "guest's_Hirshfeld_moment_μB": 0.63, "highest_filled_level": {"over_the_film's_valence_edge_eV": 3.26, "share_on_the_guest": 0.57}, "lowest_empty_level": {"over_the_film's_valence_edge_eV": 5.57, "share_on_the_guest": 0.43}, "film's_strain_energy_eV": 10.37, "atoms_within_3.6_Å_of_the_guest_xyz": "O -1.07 1.32 0.30; O 0.79 0.50 -1.61; C -1.09 -1.31 -1.21; Si 0.85 -1.49 -2.10; H -1.51 -0.87 -2.13; O 2.03 -1.62 -0.97; Si -1.50 2.42 -0.78; H -1.20 -2.39 -1.28; Si -2.65 -1.35 -0.09; H 1.01 2.11 1.88; Si 1.18 2.11 -1.85; O 3.21 0.28 0.46; O -0.11 3.04 -1.38; H 0.47 -0.96 3.17; H -1.23 -1.27 2.85; O -3.27 -0.15 0.84; O 2.40 2.46 -0.83; O -2.30 -2.53 0.97; O -2.26 1.79 -2.09"}, "hops": [{"top_eV": 1.3, "neighbours_at_the_top_Å": "O 1.72, C 1.98", "next_site_eV": 0.62, "neighbours_there_Å": "O 1.76, C 2.02, O 2.08, O 2.13", "guest_moves_Å": 3.5, "film's_largest_move_Å": 2.9, "lesser_sites_passed": 3}, {"top_eV": 2.16, "neighbours_at_the_top_Å": "O 1.76, O 1.78, O 2.09, C 2.40", "next_site_eV": 1.76, "neighbours_there_Å": "O 1.73, O 1.75, O 2.44", "guest_moves_Å": 1.2, "film's_largest_move_Å": 2.0}, {"top_eV": 2.79, "neighbours_at_the_top_Å": "O 1.73, O 1.86, C 2.09", "next_site_eV": 0.78, "neighbours_there_Å": "O 1.73, C 1.95, O 2.00", "guest_moves_Å": 1.1, "film's_largest_move_Å": 3.4}, {"top_eV": 2.7, "neighbours_at_the_top_Å": "O 1.84, C 1.98", "next_site_eV": 2.26, "neighbours_there_Å": "O 1.90, O 1.96, C 1.98", "guest_moves_Å": 3.1, "film's_largest_move_Å": 2.9, "lesser_sites_passed": 1}, {"top_eV": 2.63, "neighbours_at_the_top_Å": "O 1.86, C 1.96", "next_site_eV": 0.5, "neighbours_there_Å": "O 1.77, C 1.95, O 2.06", "guest_moves_Å": 4.9, "film's_largest_move_Å": 3.4, "lesser_sites_passed": 3}, {"top_eV": 2.43, "neighbours_at_the_top_Å": "O 1.72", "next_site_eV": 2.21, "neighbours_there_Å": "O 1.72", "guest_moves_Å": 3.3, "film's_largest_move_Å": 2.3, "lesser_sites_passed": 2}], "film's_bonds_changed_at_the_end": {"broken": {"Si–O": 1, "Si–C": 1}, "made": {"Si–C": 1, "Si–O": 1}}, "lasting_change_in_the_film_eV": -0.17}}, "cell 2": {"search": "10 paths that a learned potential proposed, 655 pulls (68 of them drawing together atoms of the film that had lost a bond) and 50 bands met 335 sites and 86 converged saddles, in 36,640 force calls, of which the last 4,480 gained little or nothing.", "barrier_eV": {"r²SCAN": 1.93, "r²SCAN+rVV10": 1.88, "PBEsol": 1.64, "HSE06": 1.97, "DD-PBE0": 2.07}, "r²SCAN": {"lowest_site": {"film's_bonds_changed": {"broken": {"Si–O": 2}}, "neighbours_Å": "O 1.70, O 1.70, O 1.79, O 1.83", "guest's_Bader_charge_e": 2.59, "cell's_moment_μB": 1.0, "guest's_Hirshfeld_moment_μB": 0.02, "highest_filled_level": {"over_the_film's_valence_edge_eV": 3.86, "share_on_the_guest": 0.0}, "lowest_empty_level": {"over_the_film's_valence_edge_eV": 5.9, "share_on_the_guest": 0.0}, "film's_strain_energy_eV": 11.95, "atoms_within_3.6_Å_of_the_guest_xyz": "O -1.62 -0.22 0.46; O 0.91 -1.43 -0.12; O 0.84 1.35 0.82; O 0.11 1.11 -1.44; Si 0.91 2.61 -0.57; Si -2.87 -0.73 -0.39; Si 1.01 -2.62 -1.20; Si 1.26 1.66 2.38; Si 0.15 1.18 -3.10; O -2.88 0.02 -1.85; O 0.33 -1.49 3.15; O 1.35 -1.93 -2.62"}, "highest_top": {"distance_from_the_lowest_site_Å": 2.8, "film's_bonds_changed_since_then": {"made": {"Si–O": 2}}, "neighbours_Å": "O 1.85", "guest's_Bader_charge_e": 0.95, "cell's_moment_μB": 1.0, "guest's_Hirshfeld_moment_μB": 0.33, "film's_strain_energy_eV": 2.91, "atoms_within_3.6_Å_of_the_guest_xyz": "O 0.12 -1.67 -0.80; Si 2.02 -0.97 -1.27; O 2.06 0.26 1.75; Si -1.02 -2.27 -1.80; H -2.13 1.67 1.86; O -2.43 -1.92 -1.16; O 1.81 -0.39 -2.77; O 3.31 -0.20 -0.58"}, "hops": [{"top_eV": 1.11, "neighbours_at_the_top_Å": "O 1.71, O 1.73, O 2.06, O 2.24, Si 2.54", "next_site_eV": 0.34, "neighbours_there_Å": "O 1.73, O 1.73, O 2.02, Si 2.49", "guest_moves_Å": 1.5, "film's_largest_move_Å": 1.9, "lesser_sites_passed": 1}, {"top_eV": 1.82, "neighbours_at_the_top_Å": "O 1.71, O 1.87, Si 2.41", "next_site_eV": 0.83, "neighbours_there_Å": "O 1.75, O 2.32, Si 2.43", "guest_moves_Å": 2.3, "film's_largest_move_Å": 1.2}, {"top_eV": 1.93, "neighbours_at_the_top_Å": "O 1.85", "next_site_eV": 1.4, "neighbours_there_Å": "none (the nearest is O at 2.50)", "guest_moves_Å": 3.7, "film's_largest_move_Å": 1.6, "lesser_sites_passed": 2}, {"top_eV": 1.74, "top_is": "the highest point of a pull or a band, as no saddle converged", "neighbours_at_the_top_Å": "none (the nearest is H at 2.30)", "next_site_eV": 1.35, "neighbours_there_Å": "none (the nearest is H at 2.67)", "guest_moves_Å": 7.1, "film's_largest_move_Å": 0.4, "lesser_sites_passed": 1}], "film's_bonds_changed_at_the_end": {"made": {"Si–O": 2}}, "lasting_change_in_the_film_eV": 0.0}}, "cell 3": {"search": "113 pulls and 8 bands met 84 sites and 10 converged saddles, in 6,989 force calls, of which the last 3,859 gained little or nothing.", "barrier_eV": {"r²SCAN": 2.07, "r²SCAN+rVV10": 1.97, "PBEsol": 1.71, "HSE06": 2.05, "DD-PBE0": 2.13}, "r²SCAN": {"lowest_site": {"film's_bonds_changed": {"broken": {"Si–O": 2}}, "neighbours_Å": "O 1.68, O 1.69, Si 2.40", "guest's_Bader_charge_e": 2.3, "cell's_moment_μB": 1.0, "guest's_Hirshfeld_moment_μB": 0.17, "highest_filled_level": {"over_the_film's_valence_edge_eV": 2.89, "share_on_the_guest": 0.16}, "lowest_empty_level": {"over_the_film's_valence_edge_eV": 4.85, "share_on_the_guest": 0.21}, "film's_strain_energy_eV": 10.0, "atoms_within_3.6_Å_of_the_guest_xyz": "O 1.19 0.80 0.89; O -1.59 0.16 0.57; Si 0.64 -0.54 -2.25; Si -2.64 1.11 1.32; Si 1.69 2.10 1.67; O -0.67 -0.16 -3.20; H -0.22 -0.67 3.29; H 1.64 -2.21 2.03; O -2.27 1.68 -2.07"}, "highest_top": {"distance_from_the_lowest_site_Å": 2.5, "film's_bonds_changed_since_then": {"made": {"Si–O": 2}}, "neighbours_Å": "O 2.13", "guest's_Bader_charge_e": 0.36, "cell's_moment_μB": 1.0, "guest's_Hirshfeld_moment_μB": 0.53, "highest_filled_level": {"over_the_film's_valence_edge_eV": 5.06, "share_on_the_guest": 0.51}, "lowest_empty_level": {"over_the_film's_valence_edge_eV": 5.96, "share_on_the_guest": 0.48}, "film's_strain_energy_eV": 0.71, "atoms_within_3.6_Å_of_the_guest_xyz": "O -0.04 2.03 -0.63; Si 1.39 1.94 -1.58; O -0.69 -1.82 2.30; H 2.97 0.39 -0.42; H 1.28 1.17 2.66; C 2.75 0.70 -1.44; Si -1.13 2.98 0.22; O -1.66 -2.75 0.06; O -2.41 2.09 0.59; H 2.54 -0.19 -2.04; O -2.19 -1.34 -2.11; H 1.47 -3.04 0.29; H 3.04 -0.10 1.62; Si -0.76 -3.14 1.35; O -1.60 1.15 -2.97"}, "hops": [{"top_eV": 1.4, "top_is": "the highest point of a pull or a band, as no saddle converged", "neighbours_at_the_top_Å": "O 1.81, O 1.83, Si 2.59", "next_site_eV": 0.08, "neighbours_there_Å": "O 1.72, O 2.19, Si 2.49", "guest_moves_Å": 2.0, "film's_largest_move_Å": 2.9}, {"top_eV": 2.07, "neighbours_at_the_top_Å": "O 2.13", "next_site_eV": 1.68, "neighbours_there_Å": "O 2.01", "guest_moves_Å": 2.5, "film's_largest_move_Å": 2.5, "lesser_sites_passed": 1}, {"top_eV": 1.86, "neighbours_at_the_top_Å": "O 2.39", "next_site_eV": 1.03, "neighbours_there_Å": "none (the nearest is O at 2.84)", "guest_moves_Å": 6.3, "film's_largest_move_Å": 1.3}, {"top_eV": 1.97, "neighbours_at_the_top_Å": "none (the nearest is O at 2.54)", "next_site_eV": 1.75, "neighbours_there_Å": "O 2.45", "guest_moves_Å": 5.5, "film's_largest_move_Å": 0.9}], "film's_bonds_changed_at_the_end": {"made": {"Si–O": 2}}, "lasting_change_in_the_film_eV": 0.0}}}, "doubts": ["Some of these results are doubtful; see the notes after them."], "notes_on_the_results": {"doubts": ["In cell 1 the guest leaves the film damaged, so a lower way probably exists, which may be a collective one."]}, "run_times": ["further relaxations at one charge, in r²SCAN at the searches' cutoff, in our DFT code, 3 runs (126 atoms): 137 to 142 s each on one H200.", "a stretch of the search for hops, in r²SCAN at the searches' cutoff, in our DFT code, 7 runs (126 atoms): 900 to 3,316 s each on one H200.", "searches for saddles and their ends with a learned potential, and not DFT, 4 runs (126 atoms): 750 to 889 s each on one shared H100.", "saddles from proposed paths, in r²SCAN at the searches' cutoff, in our DFT code, 2 runs (126 atoms): 469 to 563 s each on one H200.", "a stretch of the search for hops, in r²SCAN at the searches' cutoff, in our DFT code, 2 runs (126 atoms): 7,752 to 9,588 s each on 16 vCPUs (Intel Xeon).", "a stretch of the search for hops, in r²SCAN at the searches' cutoff, in our DFT code, 2 runs (126 atoms): 922 to 3,986 s each on one H100.", "bands that could complete a lower chain, in r²SCAN at the searches' cutoff, in our DFT code, 3 runs (126 atoms): 75 to 118 s each on one H100.", "single points in r²SCAN, with the search for lower states, in our DFT code, 10 runs (125 to 126 atoms): 127 to 1,766 s each on 8 vCPUs (AMD EPYC, AMD EPYC 9755, Intel Xeon).", "single points in r²SCAN, then r²SCAN+rVV10, then PBEsol, with the search for lower states, in our DFT code, 9 runs (126 atoms): 144 to 561 s each on 8 vCPUs (AMD EPYC, AMD EPYC 9755, Intel Xeon).", "single points in HSE06, then DD-PBE0, with the search for lower states, in our DFT code, 5 runs (126 atoms): 22 to 28 s each on one H200.", "single points in HSE06, then DD-PBE0, with the search for lower states, in our DFT code, 4 runs (126 atoms): 23 to 49 s each on one H100.", "relaxations of the film with the guest taken out, in r²SCAN at the searches' cutoff, in our DFT code, 3 runs (125 atoms): 255 to 958 s each on 4 vCPUs (AMD EPYC, AMD EPYC 9755, Intel Xeon)."]}